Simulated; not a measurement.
{"formula": "Bi2Fe2O7", "space_group": "Fd-3m", "property": "lattice thermal conductivity", "of": {"temperature_K": 300}, "method": {"name": "harmonic phonons by finite displacements in r²SCAN+U", "program": "Our DFT code for the forces and phonopy 4.13 for the interpolation, with our own scripts for the force constants and sums", "known_error": "In our tests of r²SCAN, 11 of 136 crystals with a measured structure had an imaginary mode, and in 7 crystals whose lowest mode was at 20i to 73i cm⁻¹, VASP's lay within 9 cm⁻¹ of it."}, "notes": ["The electrons are smeared by 0.15 eV, which weakens any anomaly that comes from the Fermi surface.", "r²SCAN can invent an imaginary mode in a magnetic metal: in our test it gave a stable ferromagnet (hcp Co) a large one, in two programs.", "The k-points can move a metal's low modes far: in our tests a denser mesh raised one by half in one metal, and made a large imaginary one real in another.", "The vibrations are calculated without spin–orbit coupling, which can shift them with such heavy atoms.", "The remaining notes are on the crystal's structure and ground state.", "r²SCAN+U can choose the wrong magnetic order, or give one to a crystal that really has none."], "caution": "Some of these results are doubtful; see the notes after them.", "structure": {"origin_choice": 2, "cell": {"a": 10.253}, "sites": [["Bi", "16c", 0, 0, 0], ["Fe", "16d", 0.5, 0.5, 0.5], ["O", "8a", 0.125, 0.125, 0.125], ["O", "48f", 0.4251, 0.125, 0.125]], "relaxed_in": "r²SCAN+U (U = 2.5 eV on Fe)", "starting_structure": "a guess, made by putting other elements into another crystal's structure, and relaxing or resizing it with learned potentials"}, "values": {"conductivity_W_per_m_K": null}, "ground_state": {"method": "r²SCAN+U", "program": "our DFT code", "energy_above_hull_meV_per_atom": 138, "magnetic_order": "ferromagnetic", "kind_of_order_is_decided_in_this_method": false}, "notes_on_the_results": {"notes": ["No conductivity was calculated, since the Boltzmann equation needs every phonon to be real.", "The imaginary modes weren't calculated again with more k-points, although too few can make one where the bands are steep.", "There are imaginary modes at 3 of the 3 wavevectors that were calculated. The lowest calculated mode is 77i cm⁻¹ at Γ. It has 54% of its kinetic energy on O, 25% on Bi and 22% on Fe. O moves furthest. So the crystal, as calculated, would distort at 0 K, unless zero-point motion prevents it. Heat can make such a structure stable, which harmonic phonons can't show.", "The remaining notes are on the crystal's structure and ground state.", "The magnetic order is undecided, since the lowest states are too close to rank with confidence.", "The Fe ions lie on a symmetry axis and, by a rough count from the net moment, may have their d level partly filled. Uniform strains that split it led to no clearly lower state, but no run started from a Jahn–Teller distortion that alternates from ion to ion. So r²SCAN+U could have missed a gap that needs such a distortion, or an order of the orbitals or charges.", "The crystal comes out as a metal with its U, which suits insulators: a U favours moments, and an order of charges or orbitals that would open a gap can be missed."]}, "run_times": {"this_property": ["Our DFT code, r²SCAN+U single point, 20 runs (spin-polarised): from 15 s (22 atoms, 6×6×6 k-mesh) to 8.5 min (44 atoms, 108 k-points) on 16 vCPUs (AMD EPYC), summing to 79 min.", "phonopy, phonon spectrum and thermal properties from given force constants (22 atoms): 2 s on 4 vCPUs (Intel Xeon).", "phonopy, phonon density of states from given force constants (22 atoms): 2 s on 4 vCPUs (Intel Xeon).", "Together these used 21 vCPU-hours."]}}